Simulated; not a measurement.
{"formula": "CoTeO3", "space_group": "Pnma", "property": "band gap and magnetic moments under pressure", "method": {"name": "r²SCAN+U (U = 2.3 eV on Co), from cells of slightly less and more volume with the shape and atoms relaxed, at 0 K", "program": "dft", "known_error": "In our tests of r²SCAN on nine mostly stiff crystals without moments, the gap's dE/d ln V was on average 1.0 eV from the measured one and its dE/dP 7 meV per GPa, though a soft crystal's error per GPa can be many times that, and those tests say nothing of a magnet's slopes."}, "notes": ["The slopes leave out spin–orbit coupling, which can change them.", "The remaining notes are on the crystal's structure and ground state.", "In our tests on oxides, the gap in r²SCAN with a U missed measured ones by 0.5 eV on average, and was about as often too wide as too narrow.", "r²SCAN+U can choose the wrong magnetic order, or give one to a crystal that really has none."], "caution": "Some of these results are doubtful; see the notes after them.", "values": {"gap_slope_with_pressure_meV_per_GPa": -5.6, "gap_slope_with_log_volume_eV": 0.56, "least_direct_gap_slope_with_log_volume_eV": 0.56, "log_moment_slope_with_log_volume": 0.07, "hydrostatic_bulk_modulus_GPa": 99.9}, "structure": {"cell": {"a": 6.026, "b": 7.54, "c": 5.352}, "sites": [["Co", "4a", 0, 0, 0], ["Te", "4c", 0.0099, 0.25, 0.4867], ["O", "4c", 0.4488, 0.25, 0.6635], ["O", "8d", 0.1837, 0.565, 0.6331]], "relaxed_in": "r²SCAN+U (U = 2.3 eV on Co)", "starting_structure": "a calculated one from the Materials Project"}, "ground_state": {"method": "r²SCAN+U", "program": "dft", "energy_above_hull_meV_per_atom": 41, "band_gap_eV": 2.84, "band_gap_with_spin_orbit_eV": 2.79, "magnetic_order": "antiferromagnetic"}, "notes_on_the_results": {"notes": ["With 2% less and more volume (steps of 0.02 in ln V), and the shape and atoms relaxed, in the same magnetic order, the pressure changes by +2.13 and −1.86 GPa, which is a bulk modulus of 99.9 GPa. Each 1% of volume changes a by 0.28%, b by 0.38% and c by 0.34%.", "The r²SCAN+U gap changes by −14 meV when squeezed and by +9 meV when stretched, so dE/d ln V is 0.56 eV and dE/dP is −5.6 meV per GPa.", "The gap stays direct, so the least direct gap has nearly the same slope.", "The integral of the spin density's size, which is 0.58 μB per atom, changes by −0.15% when squeezed and by +0.14% when stretched, so d ln m/d ln V is 0.07.", "A slope of under 1 eV in the volume is within the method's error, so even its sign is unsure."]}, "run_times": {"this_property": ["r²SCAN+U relaxation in a fixed cell, 6 runs (20 atoms, 160 k-points, spin-polarised): from 55 s (3 steps) to 89 s (5 steps) on 16 vCPUs (AMD EPYC), summing to 7.4 min.", "r²SCAN+U single point with band energies, 3 runs (20 atoms, 160 k-points, spin-polarised): from 28 s (bands at 46 k-points) to 34 s (bands at 59 k-points) on 16 vCPUs (AMD EPYC), summing to 95 s.", "Together these used 2.4 vCPU-hours."]}}